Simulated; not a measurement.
{"formula": "YSc11", "space_group": "P6/mmm", "property": "relaxed structure and formation energy", "method": {"name": "r²SCAN", "program": "dft", "known_error": "On alloys and other crystals with few anions or none in our tests, it missed measured formation enthalpies by 0.05 eV per atom and volumes by 1.5% on average. Its competing phases and elements may have used any of our builds. Put on one zero, their energies agreed within 0.13 meV per atom in nine of ten, but about one magnetic run in fifty ended in another state."}, "notes": ["A learned potential took the relaxation's first steps, and DFT finished it. No distortion of lower symmetry was looked for, except any that an order of spins or orbitals brings, so the crystal may be unstable against one.", "The hull is built from a list of measured and predicted phases of these elements, in the same method. Most of those were relaxed by a learned potential and then loosely by DFT, which in a few left the potential's cell as it was.", "In our tests the cohesive energies of 22 transition metals missed by 0.4 eV per atom on average, and a compound carries its elements' errors in proportion.", "The states at the Fermi level are averaged over about 0.1 eV.", "A label such as Sc1 counts that element's sites, in the structure's order.", "The formation energy is relative to hcp Y (ferromagnetic in r²SCAN, unlike the real metal; the moments lower that metal by about 40 meV per Y atom) and hcp Sc (ferromagnetic in r²SCAN, unlike the real metal; the moments lower that metal by about 40 meV per Sc atom).", "Our list of phases has no other structure of this formula, so none was compared."], "caution": "Some of these results are doubtful; see the notes after them.", "structure": {"cell": {"a": 10.524, "c": 3.241}, "sites": [["Y", "1a", 0, 0, 0], ["Sc", "2c", "1/3", "2/3", 0], ["Sc", "3f", 0.5, 0, 0], ["Sc", "6m", 0.1781, 0.3562, 0.5]], "relaxed_in": "r²SCAN", "before_relaxation": {"source": "a calculated one from the Alexandria database", "space_group": "P6/mmm", "cell": {"a": 10.352, "c": 3.247}, "sites": [["Y", "1a", 0, 0, 0], ["Sc", "2c", "1/3", "2/3", 0], ["Sc", "3f", 0.5, 0, 0], ["Sc", "6m", 0.1786, 0.3572, 0.5]]}}, "values": {"formation_energy_eV_per_atom": 0.065, "energy_above_hull_meV_per_atom": 65, "cohesive_energy_eV_per_atom": 3.97, "band_gap_eV": 0.0, "states_at_fermi_level_per_eV_per_atom": 1.04, "unenhanced_sommerfeld_coefficient_mJ_per_K2_per_mol_of_atoms": 2.45, "density_g_per_cm3": 3.12, "volume_Å3_per_atom": 25.91, "magnetic_order": "ferromagnetic", "kind_of_order_is_decided_in_this_method": false, "net_moment_μB_per_formula_unit": 7.83, "dimensions_of_bonding": 3, "is_polar": false, "nearest_neighbours_Å": {"Sc–Sc": 3.04, "Y–Y": 3.24}, "neighbours": {"Y": "2 Y at 3.24 Å (180° apart) and 12 Sc at 3.63 Å", "Sc1": "11 Sc (3 at 3.04, 2 at 3.24 and 6 at 3.26 Å)", "Sc2": "12 Sc (2 at 3.04, 2 at 3.24 and 8 at 3.36 Å) [cuboctahedron]", "Sc3": "10 Sc at 3.24 to 3.36 Å and 2 Y at 3.63 Å [anticuboctahedron]"}, "lowest_mixture_of_other_formulas": [{"formula": "Sc", "share_of_atoms": 0.917}, {"formula": "Y", "share_of_atoms": 0.083}], "energy_above_that_mixture_meV_per_atom": 65}, "notes_on_the_results": {"notes": ["The relaxed crystal is itself among the listed phases, one from Alexandria.", "The magnetic order is undecided, since the lowest states are too close to rank with confidence. DFT often gives a metal weak moments that the real one lacks, so this one's may not be real."]}, "run_times": {"relaxation_and_ground_state": ["The learned potential PET-MAD, first guess at the structure, which DFT may not use (12 atoms): 12 s on 4 vCPUs (AMD EPYC).", "r²SCAN single point, 9 runs (12 atoms): from 12 s (192 k-points, light settings) to 45 s (192 k-points, spin-polarised, light settings) on 4 vCPUs (AMD EPYC), summing to 5.1 min.", "r²SCAN single point, 12 runs (spin-polarised): from 22 s (12 atoms, 375 k-points) to 2.3 min (24 atoms, 96 k-points, light settings) on 16 vCPUs (AMD EPYC), summing to 9.1 min.", "r²SCAN relaxation, 2 runs (spin-polarised): 24 s (12 atoms, 176 k-points, 4 steps) and 52 s (24 atoms, 60 k-points, 5 steps) on 16 vCPUs (AMD EPYC).", "r²SCAN single point (12 atoms, 192 k-points, spin-polarised, light settings): 97 s on 4 vCPUs (AMD EPYC).", "r²SCAN single point with band energies (12 atoms, 540 k-points, bands at 108 k-points, spin-polarised): 41 s on 16 vCPUs (AMD EPYC).", "Together these used 3.4 vCPU-hours."]}}